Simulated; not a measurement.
{"formula": "Ni5O8", "space_group": "R-3m", "property": "dielectric response", "method": {"name": "r²SCAN+U (U = 2.4 eV on Ni) finite displacements for the vibrations and the Born charges, by forces and Berry phases, and HSE06 perturbation theory for the electronic permittivity, at 0 K, in its magnetic order", "program": "dft", "known_error": "In our tests of this method on magnetic insulators in which HSE06 gave a value, most of them with a U, the electronic permittivity was typically 5% from the measured one (12 crystals, whose mean errors reached 10%), and the static one typically 7% (15, many measured at room temperature, whose mean errors reached 21%)."}, "notes": ["Perturbation theory here doesn't take r²SCAN with spin, so the electronic permittivity is HSE06's, on the same structure.", "The indices and the reflectance, at normal incidence, hold well below the gap and above the vibrations, and the polarisability is by Clausius and Mossotti's relation. A single permittivity is a mean over directions, and the single index and the reflectance follow from the mean electronic permittivity. The principal indices are listed lowest first, and the birefringence is their spread.", "Tensors have x along a and y in the plane of a and b, and a Born tensor is that of the atom at its site's listed position, with a row for each direction of the field. An element's sites are numbered in the structure's order.", "The listed frequencies are harmonic, at Γ and transverse, with each degenerate set given once. Stability away from Γ wasn't calculated.", "The remaining notes are on the crystal's structure and ground state.", "In our tests on oxides of divalent Mn or Ni, the gap in r²SCAN with a U was mostly too narrow, by up to 1.8 eV.", "r²SCAN+U can choose the wrong magnetic order, or give one to a crystal that really has none."], "caution": "Some of these results are doubtful; see the notes after them.", "values": {"static_permittivity": 10.6, "electronic_permittivity": 7.14, "ionic_permittivity": 3.44, "refractive_index": 2.67, "principal_refractive_indices": [2.014, 2.947, 2.947], "birefringence": 0.933, "reflectance_below_the_gap": 0.207, "electronic_polarisability_Å3_per_formula_unit": 21.4, "static_permittivity_tensor": [[13.1, 0, 0], [0, 13.1, 0], [0, 0, 5.52]], "electronic_permittivity_tensor": [[8.68, 0, 0], [0, 8.68, 0], [0, 0, 4.06]], "born_charges_e": [{"site": "Ni1", "mean": 2.13, "tensor": [[1.38, 0, 0], [0, 1.38, 0], [0, 0, 3.61]]}, {"site": "Ni2", "mean": 2.04, "tensor": [[2.65, 0, 0], [0, 2.65, 0], [0, 0, 0.8]]}, {"site": "Ni3", "mean": 2.85, "tensor": [[2.43, 0, 0], [0, 5.39, -0.97], [0, -0.4, 0.72]]}, {"site": "O1", "mean": -1.63, "tensor": [[-2.35, 0, 0], [0, -2.35, 0], [0, 0, -0.21]]}, {"site": "O2", "mean": -1.57, "tensor": [[-1.43, -0.73, -0.24], [-0.73, -2.27, 0.14], [-0.1, 0.05, -1.03]]}], "infrared_active_frequencies_cm-1": [181, 185, 262, 286, 294, 396, 452, 535, 552, 559, 577, 614, 639, 660], "permittivity_that_each_adds": [0.02, 0.14, 0.06, 0.29, 0.03, 0.2, 0.04, 0.76, 0.7, 0.94, 0.07, 0.01, 0.12, 0.05], "other_optical_frequencies_cm-1": [264, 404, 455, 469, 502, 515, 559, 583, 594, 624], "highest_polar_longitudinal_frequency_cm-1": 677}, "structure": {"cell": {"a": 5.65, "c": 14.461}, "sites": [["Ni", "3a", 0, 0, 0], ["Ni", "3b", 0, 0, 0.5], ["Ni", "9d", 0.5, 0, 0.5], ["O", "6c", 0, 0, 0.2322], ["O", "18h", 0.1537, 0.8463, 0.0973]], "relaxed_in": "r²SCAN+U (U = 2.4 eV on Ni)", "starting_structure": "a calculated one, made by putting other elements into a structure from the Materials Project or the Crystallography Open Database and relaxing it with the learned potential PET-OMat"}, "ground_state": {"method": "r²SCAN+U", "program": "dft", "energy_above_hull_meV_per_atom": 59, "magnetic_order": "ferrimagnetic"}, "notes_on_the_results": {"notes": ["Of the 3.44 that the ions add to the mean permittivity, 0.94 comes from the vibration at 559 cm⁻¹ (kinetic energy 80% O and 20% Ni), 0.76 from that at 535 cm⁻¹ (79% O and 21% Ni) and 0.70 from that at 552 cm⁻¹ (82% O and 18% Ni). The lowest vibration that adds 0.1 or more is at 185 cm⁻¹ (89% Ni and 11% O), and adds 0.14. The polar vibrations' mean frequency, weighted by what each adds and taken over inverse squares, is 425 cm⁻¹.", "The lowest optical vibration's kinetic energy is 94% Ni, and the highest one's 64% O and 36% Ni.", "Where the gap without exact exchange is narrow or closed, as it is here, HSE06's electronic permittivity can be far off.", "Whether it has a gap depends on its magnetic state, since it is a metal in at least one other that was tried.", "The structure's symmetry forbids piezoelectricity.", "For comparison, the crystal was relaxed again and calculated wholly in PBEsol, with a U of 6.2 eV on Ni. Its volume there is 0.6% larger. Its gap on the k-mesh is then 1.05 eV. That gives a mean electronic permittivity of 7.86 and a static one of 11.0, with the lowest vibration at 179 cm⁻¹. That relaxation, and any run in PBEsol with phonons or Berry phases, count in this record's times, but not in its values.", "The remaining notes are on the crystal's structure and ground state.", "Its opposed Ni moments are equal, as in an antiferromagnet, and it counts as ferrimagnetic only because no symmetry relates their sites."]}, "run_times": {"this_property": ["r²SCAN+U finite-difference Γ-point phonons with their ground state (13 atoms, 6×6×6 k-mesh, spin-polarised): 5.6 min on 16 vCPUs (AMD EPYC).", "r²SCAN+U single point with Berry-phase polarisation, 10 runs (13 atoms, 7×7×7 k-mesh, spin-polarised): 41 s to 2.4 min each on 16 vCPUs (AMD EPYC), summing to 14 min.", "r²SCAN+U single point with Berry-phase polarisation (13 atoms, 7×7×7 k-mesh, spin-polarised): 15 s on one H100 GPU.", "HSE06 single point (13 atoms, 4×4×4 k-mesh, spin-polarised): 22 s on 16 vCPUs (AMD EPYC).", "HSE06 DFPT permittivity and Born charges with their ground state (13 atoms, 4×4×4 k-mesh, 6×6×6 k-mesh for the field's response in a reduced basis, 3×3×3 k-mesh for the exact exchange in that response, spin-polarised): 16 min on 32 vCPUs (AMD EPYC).", "PBEsol+U single point, 2 runs (13 atoms, spin-polarised): 4 s (4×4×4 k-mesh) and 10 s (7×7×7 k-mesh) on 4 vCPUs (Intel Xeon 6975P-C).", "PBEsol+U relaxation (13 atoms, 5×5×5 k-mesh, spin-polarised, 5 steps): 16 s on 4 vCPUs (Intel Xeon Platinum 8488C).", "PBEsol+U single point with band energies, 2 runs (13 atoms, 7×7×7 k-mesh, spin-polarised): 13 s (bands at 24 k-points) and 16 s (bands at 63 k-points) on 4 vCPUs (Intel Xeon 6975P-C).", "PBEsol+U DFPT Γ-point phonons, permittivity and Born charges with their ground state (13 atoms, 6×6×6 k-mesh, 6×6×6 k-mesh for the field's response in a reduced basis, spin-polarised): 8.5 min on 16 vCPUs (AMD EPYC).", "Together these used 17 vCPU-hours and 15 s of an H100."]}}